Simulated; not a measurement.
{"formula": "PtGa2Al", "space_group": "Cmcm", "property": "Bader charges", "method": {"name": "r²SCAN, with Bader's analysis of the density", "program": "our DFT code", "known_error": "In our tests on over 100 crystals, our DFT code's and VASP's mean charges of an element differed by 0.01 e in the median, and by about 0.3 e at most, in perchlorates, where our DFT code's match a calculation with all the electrons."}, "notes": ["A Bader charge is not an oxidation state: in a salt it's usually smaller, and in an alloy it also counts how the atoms share the space.", "Our own script averages the atoms' charges, and gives any maximum of the density on a bond between two like atoms of a non-metal or metalloid to those atoms.", "Electrons between the atoms, as in an electride, count as an atom's unless the density has a maximum there.", "The values leave out spin–orbit coupling."], "structure": {"cell": {"a": 3.763, "b": 8.7, "c": 8.003}, "sites": [["Pt", "4c", 0, 0.2138, 0.25], ["Ga", "8f", 0, 0.362, 0.54], ["Al", "4c", 0, 0.9227, 0.25]], "relaxed_in": "r²SCAN", "starting_structure": "a calculated one from the Alexandria database"}, "values": {"mean_charges_e": {"Pt": -2.37, "Ga": 0.31, "Al": 1.76}, "mean_basin_volumes_Å3": {"Pt": 26.9, "Ga": 15.0, "Al": 8.7}}, "ground_state": {"method": "r²SCAN", "program": "our DFT code", "energy_above_hull_meV_per_atom": 90, "magnetic_order": "none"}, "run_times": {"this_property": ["Our DFT code, r²SCAN single point with Bader charges (8 atoms, 648 k-points): 20 s on 4 vCPUs (AMD EPYC)."]}}